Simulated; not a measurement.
{"formula": "Sr4Nb3VO12", "space_group": "Im-3m", "property": "core-level binding energy in X-ray photoemission", "of": {"line": "V 2p3/2"}, "method": {"name": "r²SCAN+U (U = 1 eV on V) without the valence electrons' spin–orbit coupling, with a core electron lifted to the Fermi level on one atom in a supercell of 40 atoms, and the valence electrons relaxed (ΔSCF)", "program": "dft", "known_error": "We have set no line with a U against a measurement. Without one, r²SCAN's own energies in crystals with a gap were usually too high, by up to 1.3 eV for a 1s line and 3.8 for others."}, "notes": ["The spins were started in the crystal's antiferromagnetic order. The calculated moment on V, if it is real, would split the line into a multiplet. The hole's spin is lined up with it in the cheaper way, and only that one energy is given. Whether the hole leaves its atom in the same spin state isn't checked.", "The energies are the calculation's own, with no measured line to set their scale. In the supercell, the DFT code's search for a lower state of the electrons was off. Satellites, vibrations and surfaces are left out.", "The remaining notes are on the crystal's structure and ground state.", "r²SCAN+U can choose the wrong magnetic order, or give one to a crystal that really has none."], "caution": "Some of these results are doubtful; see the notes after them.", "values": {"binding_energy_from_the_fermi_level_eV": 514.99, "counted_from": "the Fermi level"}, "structure": {"cell": {"a": 8.025}, "sites": [["Sr", "8c", 0.25, 0.25, 0.25], ["Nb", "6b", 0, 0.5, 0.5], ["V", "2a", 0, 0, 0], ["O", "12d", 0.25, 0, 0.5], ["O", "12e", 0.2548, 0, 0]], "relaxed_in": "r²SCAN+U (U = 1 eV on V)", "starting_structure": "a calculated one from the Alexandria database"}, "ground_state": {"method": "r²SCAN+U", "program": "dft", "energy_above_hull_meV_per_atom": 0, "magnetic_order": "antiferromagnetic", "kind_of_order_is_decided_in_this_method": false}, "notes_on_the_results": {"notes": ["A magnetic oxide or halide that has no gap here may be a false metal, whose orbitals can rearrange throughout the supercell once the hole lowers the symmetry, and so make the hole too cheap. A cell of 80 atoms gives the same cost within 0.1 eV, which shows no sign of such a rearrangement. It doesn't tell whether the real crystal has a gap.", "The remaining notes are on the crystal's structure and ground state.", "The magnetic order is undecided, since the lowest states are too close to rank with confidence.", "The V ions lie on a symmetry axis and, by a rough count from the net moment, may have their d level partly filled. Uniform strains that split it led to no clearly lower state, but no run started from a Jahn–Teller distortion that alternates from ion to ion. So r²SCAN+U could have missed a gap that needs such a distortion, or an order of the orbitals or charges.", "The crystal comes out as a metal with its U, which suits insulators: a U favours moments, and an order of charges or orbitals that would open a gap can be missed."]}, "run_times": {"this_property": ["r²SCAN+U single point (40 atoms, 54 k-points, spin-polarised): 20 s on 16 vCPUs (Intel Xeon).", "r²SCAN+U ΔSCF core-level binding energy from a ground state and a core-hole run, 2 runs (spin-polarised): 46 s (40 atoms, 54 k-points) and 2.1 min (80 atoms, 3×3×3 k-mesh) on 16 vCPUs (Intel Xeon).", "r²SCAN single point (40 atoms, 54 k-points, spin-polarised): 27 s on 16 vCPUs (Intel Xeon).", "r²SCAN ΔSCF core-level binding energy from a ground state and a core-hole run (40 atoms, 54 k-points, spin-polarised): 65 s on 16 vCPUs (Intel Xeon).", "Together these used 75 vCPU-minutes."]}}